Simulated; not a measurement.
{"material": "monolayer MoSSe (S side down) on Bi(0001)", "family": "contacts to monolayer semiconductors", "design": {"channel": "S-down-MoSSe", "contact": "Bi", "face": null}, "system": "monolayer MoSSe (S side down) on Bi(0001)", "channel": "MoSSe (S side down)", "contact": "Bi", "contact_structure": "arsenic type", "contact_face": "(0001)", "method": "One unstrained sheet on a slab of the contact, relaxed in r²SCAN+rVV10 by our DFT code, with 0.1 eV of Gaussian smearing, from a structure that the learned potential PET-MAD had chosen and relaxed. The free sheet's HSE06 band edges, with spin–orbit shifts from r²SCAN in VASP, are placed by the electrostatic potential at the sheet's innermost atoms. The values are the cells' weighted mean.", "check_against_measurements": {"summary": "Against published spectra of 18 monolayers on clean conductors (such as those of Bruix et al.), hole barriers were 0.20 eV off (root mean square, and 0.64 at worst), and the change from one channel to another 0.13 eV off, while three monolayer transistors' electron barriers (Xing et al. and Liu et al.) were 0.16 to 0.63 eV under the calculated ones. The change from one contact to another is much less sure: in those spectra it was 0.23 eV off, no better than predicting no change (0.20), and in devices, mostly of thicker flakes that were calculated as one sheet, it was 0.34 eV off against 0.42, a gain that rests on one laboratory's series, with only 5 of 14 large calculated changes measured at half their size or more. One more measured contact gave no result, as its relaxation didn't settle. A later comparison, with one spectrum each of MoSSe, WSSe, PtTe₂, phosphorene, arsenene and PbI₂ (such as that of Sakano et al.), was worse: their hole barriers were 0.38 eV off (0.73 for phosphorene), and a change of channel 0.41 eV, against 0.73 for predicting none. Beyond those, only the dichalcogenides of Mo and W, PtSe₂, InSe and GaSe were compared. The other properties, the metallic compounds and most of the other contacts weren't.", "properties": {"electron barrier": {"bar": "missed, with an error of 0.23 eV in a change of contact in spectra, against 0.20 for predicting no change, though it met the bar in devices and, over all the spectra, for a change of channel", "least_change_taken_as_resolved": "0.45 eV"}, "hole barrier": {"bar": "missed, with an error of 0.23 eV in a change of contact in spectra, against 0.20 for predicting no change, though it met the bar in devices and, over all the spectra, for a change of channel", "least_change_taken_as_resolved": "0.45 eV"}}, "failed": {"a barrier's change between two contacts, against spectra": "an error in a change of 0.23 eV, against a bar of 0.40 and 0.20 for predicting no change, though it beat that against devices"}}, "limits": "This is an ideal, clean and static contact to an undoped sheet, unlike a metal that is evaporated straight onto one. The free sheet's edges are moved rigidly, which leaves out the contact's screening of the gap and the mixing of their states. Barriers read from transistors can be far lower. Only pure Fe, Co and Ni have spin, and no charge density wave is looked for, though a contact's free top layer can relax into one. The sheet can shift one thin slab's work function by up to about 0.3 eV.", "notes": ["its edges are moved with the potential at its middle, so once carriers enter a band that lies on one side, the barriers can be off by about 0.3 eV"], "definitions": "The electron barrier is the sheet's conduction edge less the Fermi level, and the hole barrier the Fermi level less its valence edge. The spacing is between the two facing planes of atoms. The work of separation parts the two without letting either relax.", "free_sheet": {"structure": "Janus 2H", "lattice_A": [3.237, 3.237], "ionisation_energy_eV": 6.376, "electron_affinity_eV": 4.429}, "values": {"electron_barrier_eV": 0.132, "hole_barrier_eV": 1.815, "work_function_of_slab_underside_eV": 3.937, "vacuum_level_change_on_adding_sheet_eV": -0.122, "rigid_work_of_separation_J_per_m2": 0.305, "spacing_between_outer_planes_A": 3.27}, "cells": [{"contact_thickness": "6 planes", "contact_strains": [-0.0241, -0.0241], "area_A2": 117.94, "weight": 0.5, "values": {"electron_barrier_eV": 0.13, "hole_barrier_eV": 1.817, "work_function_of_slab_underside_eV": 3.931, "vacuum_level_change_on_adding_sheet_eV": -0.12, "rigid_work_of_separation_J_per_m2": 0.303, "spacing_between_outer_planes_A": 3.263}, "largest_force_eV_per_A": 0.039, "structure_from_learned_potential": {"cell_A": [[-3.237, 11.212, 0.0], [-8.092, -8.409, 0.0], [0.0, 0.0, 30.749]], "symbols": ["Mo", "S", "Se", "Mo", "S", "Se", "Mo", "S", "Se", "Mo", "S", "Se", "Mo", "S", "Se", "Mo", "S", "Se", "Mo", "S", "Se", "Mo", "S", "Se", "Mo", "S", "Se", "Mo", "S", "Se", "Mo", "S", "Se", "Mo", "S", "Se", "Mo", "S", "Se", "Bi", "Bi", "Bi", "Bi", "Bi", "Bi", "Bi", "Bi", "Bi", "Bi", "Bi", "Bi", "Bi", "Bi", "Bi", "Bi", "Bi", "Bi", "Bi", "Bi", "Bi", "Bi", "Bi", "Bi", "Bi", "Bi", "Bi", "Bi", "Bi", "Bi", "Bi", "Bi", "Bi", "Bi", "Bi", "Bi", "Bi", "Bi", "Bi", "Bi", "Bi", "Bi"], "positions_A": [[-16.49, -4.159, 22.058], [-16.475, -2.302, 20.52], [-16.493, -2.283, 23.725], [-18.107, -1.358, 22.027], [-18.106, 0.514, 20.497], [-18.11, 0.509, 23.708], [-19.728, 1.445, 22.026], [-19.72, 3.329, 20.517], [-19.736, 3.306, 23.724], [-14.868, -1.359, 22.041], [-14.871, 0.504, 20.502], [-14.869, 0.515, 23.713], [-16.491, 1.444, 22.031], [-16.501, 3.325, 20.525], [-16.488, 3.304, 23.729], [-18.111, 4.246, 22.06], [-18.102, 6.119, 20.562], [-18.111, 6.116, 23.748], [-13.254, 1.444, 22.025], [-13.26, 3.318, 20.502], [-13.249, 3.308, 23.714], [-14.874, 4.244, 22.045], [-14.887, 6.112, 20.531], [-14.86, 6.111, 23.733], [-16.487, 7.049, 22.067], [-16.489, 8.902, 20.53], [-16.484, 8.929, 23.732], [-10.017, 1.448, 22.035], [-10.001, 3.321, 20.516], [-10.025, 3.313, 23.723], [-11.635, 4.248, 22.029], [-11.634, 6.114, 20.496], [-11.632, 6.116, 23.709], [-13.253, 7.048, 22.032], [-13.257, 8.916, 20.5], [-13.251, 8.918, 23.711], [-14.869, 9.853, 22.033], [-14.866, 11.722, 20.5], [-14.874, 11.724, 23.711], [-0.014, 0.008, 17.318], [-2.517, 3.605, 17.306], [-4.379, -0.414, 17.312], [-6.249, -4.387, 17.307], [-5.082, 7.24, 17.316], [-6.953, 3.204, 17.292], [-8.797, -0.805, 17.314], [-6.701, 0.652, 15.66], [-9.272, 4.285, 15.649], [-3.0, 8.694, 15.645], [-4.845, 4.688, 15.674], [-8.552, -3.324, 15.63], [-2.318, 1.068, 15.642], [-4.159, -2.942, 15.638], [-9.016, 1.735, 13.004], [-8.323, -5.873, 13.004], [-2.081, -1.468, 13.004], [-7.167, 5.74, 13.004], [-2.774, 6.14, 13.004], [-4.624, 2.136, 13.004], [-6.473, -1.869, 13.004], [-4.393, -0.4, 11.344], [-6.936, 3.204, 11.344], [-8.785, -0.801, 11.344], [-2.543, 3.604, 11.344], [-6.242, -4.405, 11.344], [0.0, 0.0, 11.344], [-5.086, 7.208, 11.344], [-6.704, 0.667, 8.666], [-9.248, 4.271, 8.666], [-3.006, 8.676, 8.666], [-4.855, 4.672, 8.666], [-8.554, -3.337, 8.666], [-2.312, 1.068, 8.666], [-4.161, -2.936, 8.666], [-2.081, -1.468, 7.0], [-4.624, 2.136, 7.0], [-6.473, -1.869, 7.0], [-8.323, -5.873, 7.0], [-7.167, 5.74, 7.0], [-9.016, 1.735, 7.0], [-2.774, 6.14, 7.0]]}, "structure_after_dft": {"cell_A": [[-3.237, 11.212, 0.0], [-8.092, -8.409, 0.0], [0.0, 0.0, 30.749]], "symbols": ["Mo", "S", "Se", "Mo", "S", "Se", "Mo", "S", "Se", "Mo", "S", "Se", "Mo", "S", "Se", "Mo", "S", "Se", "Mo", "S", "Se", "Mo", "S", "Se", "Mo", "S", "Se", "Mo", "S", "Se", "Mo", "S", "Se", "Mo", "S", "Se", "Mo", "S", "Se", "Bi", "Bi", "Bi", "Bi", "Bi", "Bi", "Bi", "Bi", "Bi", "Bi", "Bi", "Bi", "Bi", "Bi", "Bi", "Bi", "Bi", "Bi", "Bi", "Bi", "Bi", "Bi", "Bi", "Bi", "Bi", "Bi", "Bi", "Bi", "Bi", "Bi", "Bi", "Bi", "Bi", "Bi", "Bi", "Bi", "Bi", "Bi", "Bi", "Bi", "Bi", "Bi"], "positions_A": [[-16.48, -4.158, 22.067], [-16.469, -2.308, 20.521], [-16.492, -2.272, 23.73], [-18.101, -1.356, 22.013], [-18.103, 0.516, 20.484], [-18.108, 0.512, 23.699], [-19.724, 1.449, 22.012], [-19.709, 3.337, 20.516], [-19.74, 3.303, 23.726], [-14.863, -1.357, 22.037], [-14.871, 0.503, 20.49], [-14.864, 0.522, 23.706], [-16.487, 1.449, 22.017], [-16.503, 3.337, 20.527], [-16.48, 3.301, 23.736], [-18.107, 4.256, 22.071], [-18.096, 6.123, 20.575], [-18.11, 6.118, 23.778], [-13.249, 1.446, 22.004], [-13.261, 3.324, 20.49], [-13.241, 3.307, 23.706], [-14.871, 4.248, 22.041], [-14.896, 6.117, 20.536], [-14.847, 6.111, 23.744], [-16.487, 7.049, 22.084], [-16.49, 8.891, 20.533], [-16.479, 8.94, 23.742], [-10.014, 1.45, 22.025], [-9.988, 3.324, 20.514], [-10.028, 3.313, 23.725], [-11.63, 4.249, 22.013], [-11.633, 6.117, 20.487], [-11.626, 6.118, 23.701], [-13.252, 7.048, 22.022], [-13.256, 8.916, 20.492], [-13.246, 8.921, 23.705], [-14.869, 9.854, 22.022], [-14.861, 11.721, 20.485], [-14.874, 11.726, 23.703], [-0.02, -0.007, 17.264], [-2.496, 3.612, 17.247], [-4.38, -0.424, 17.258], [-6.273, -4.38, 17.243], [-5.086, 7.251, 17.259], [-6.962, 3.195, 17.217], [-8.797, -0.831, 17.252], [-6.706, 0.636, 15.6], [-9.285, 4.286, 15.591], [-2.997, 8.686, 15.586], [-4.839, 4.688, 15.627], [-8.554, -3.328, 15.538], [-2.32, 1.065, 15.592], [-4.167, -2.946, 15.579], [-9.016, 1.735, 12.992], [-8.323, -5.873, 12.992], [-2.081, -1.468, 12.992], [-7.167, 5.74, 12.992], [-2.774, 6.14, 12.992], [-4.624, 2.136, 12.992], [-6.473, -1.869, 12.992], [-4.393, -0.4, 11.344], [-6.936, 3.204, 11.344], [-8.785, -0.801, 11.344], [-2.543, 3.604, 11.344], [-6.242, -4.405, 11.344], [0.0, 0.0, 11.344], [-5.086, 7.208, 11.344], [-6.704, 0.667, 8.748], [-9.248, 4.271, 8.748], [-3.006, 8.676, 8.748], [-4.855, 4.672, 8.748], [-8.554, -3.337, 8.748], [-2.312, 1.068, 8.748], [-4.161, -2.936, 8.748], [-2.081, -1.468, 7.093], [-4.624, 2.136, 7.093], [-6.473, -1.869, 7.093], [-8.323, -5.873, 7.093], [-7.167, 5.74, 7.093], [-9.016, 1.735, 7.093], [-2.774, 6.14, 7.093]]}}, {"contact_thickness": "8 planes", "contact_strains": [-0.0241, -0.0241], "area_A2": 117.94, "weight": 0.5, "values": {"electron_barrier_eV": 0.134, "hole_barrier_eV": 1.813, "work_function_of_slab_underside_eV": 3.942, "vacuum_level_change_on_adding_sheet_eV": -0.124, "rigid_work_of_separation_J_per_m2": 0.306, "spacing_between_outer_planes_A": 3.276}, "largest_force_eV_per_A": 0.04, "structure_from_learned_potential": {"cell_A": [[-3.237, 11.212, 0.0], [-8.092, -8.409, 0.0], [0.0, 0.0, 35.039]], "symbols": ["Mo", "S", "Se", "Mo", "S", "Se", "Mo", "S", "Se", "Mo", "S", "Se", "Mo", "S", "Se", "Mo", "S", "Se", "Mo", "S", "Se", "Mo", "S", "Se", "Mo", "S", "Se", "Mo", "S", "Se", "Mo", "S", "Se", "Mo", "S", "Se", "Mo", "S", "Se", "Bi", "Bi", "Bi", "Bi", "Bi", "Bi", "Bi", "Bi", "Bi", "Bi", "Bi", "Bi", "Bi", "Bi", "Bi", "Bi", "Bi", "Bi", "Bi", "Bi", "Bi", "Bi", "Bi", "Bi", "Bi", "Bi", "Bi", "Bi", "Bi", "Bi", "Bi", "Bi", "Bi", "Bi", "Bi", "Bi", "Bi", "Bi", "Bi", "Bi", "Bi", "Bi", "Bi", "Bi", "Bi", "Bi", "Bi", "Bi", "Bi", "Bi", "Bi", "Bi", "Bi", "Bi", "Bi", "Bi"], "positions_A": [[-16.486, -4.156, 26.347], [-16.472, -2.3, 24.81], [-16.489, -2.28, 28.015], [-18.103, -1.356, 26.316], [-18.102, 0.517, 24.786], [-18.107, 0.512, 27.997], [-19.724, 1.448, 26.316], [-19.716, 3.332, 24.806], [-19.733, 3.309, 28.013], [-14.864, -1.357, 26.331], [-14.868, 0.507, 24.792], [-14.866, 0.517, 28.002], [-16.487, 1.446, 26.32], [-16.497, 3.328, 24.815], [-16.484, 3.306, 28.02], [-18.108, 4.249, 26.35], [-18.099, 6.122, 24.851], [-18.107, 6.118, 28.039], [-13.25, 1.447, 26.315], [-13.257, 3.321, 24.792], [-13.246, 3.31, 28.003], [-14.872, 4.247, 26.334], [-14.885, 6.115, 24.821], [-14.856, 6.114, 28.023], [-16.484, 7.052, 26.358], [-16.485, 8.904, 24.819], [-16.481, 8.931, 28.022], [-10.013, 1.451, 26.325], [-9.997, 3.324, 24.806], [-10.022, 3.315, 28.014], [-11.632, 4.25, 26.318], [-11.63, 6.117, 24.786], [-11.628, 6.118, 27.998], [-13.25, 7.05, 26.322], [-13.254, 8.918, 24.789], [-13.247, 8.921, 28.001], [-14.866, 9.855, 26.323], [-14.862, 11.725, 24.79], [-14.871, 11.726, 28.001], [-0.016, 0.008, 21.607], [-2.519, 3.604, 21.597], [-4.381, -0.414, 21.601], [-6.251, -4.386, 21.597], [-5.085, 7.242, 21.606], [-6.956, 3.204, 21.581], [-8.799, -0.805, 21.604], [-6.704, 0.652, 19.948], [-9.275, 4.286, 19.935], [-3.002, 8.694, 19.932], [-4.846, 4.689, 19.964], [-8.555, -3.324, 19.918], [-2.321, 1.069, 19.928], [-4.162, -2.942, 19.924], [-9.016, 1.735, 17.298], [-8.323, -5.873, 17.298], [-2.081, -1.468, 17.298], [-7.167, 5.74, 17.298], [-2.774, 6.14, 17.298], [-4.624, 2.136, 17.298], [-6.473, -1.869, 17.298], [-4.393, -0.4, 15.639], [-6.936, 3.204, 15.639], [-8.785, -0.801, 15.639], [-2.543, 3.604, 15.639], [-6.242, -4.405, 15.639], [0.0, 0.0, 15.639], [-5.086, 7.208, 15.639], [-6.704, 0.667, 12.999], [-9.248, 4.271, 12.999], [-3.006, 8.676, 12.999], [-4.855, 4.672, 12.999], [-8.554, -3.337, 12.999], [-2.312, 1.068, 12.999], [-4.161, -2.936, 12.999], [-2.081, -1.468, 11.34], [-4.624, 2.136, 11.34], [-6.473, -1.869, 11.34], [-8.323, -5.873, 11.34], [-7.167, 5.74, 11.34], [-9.016, 1.735, 11.34], [-2.774, 6.14, 11.34], [-4.393, -0.4, 8.668], [-6.936, 3.204, 8.668], [-8.785, -0.801, 8.668], [-2.543, 3.604, 8.668], [-6.242, -4.405, 8.668], [0.0, 0.0, 8.668], [-5.086, 7.208, 8.668], [-3.006, 8.676, 7.0], [-2.312, 1.068, 7.0], [-4.161, -2.936, 7.0], [-9.248, 4.271, 7.0], [-4.855, 4.672, 7.0], [-6.704, 0.667, 7.0], [-8.554, -3.337, 7.0]]}, "structure_after_dft": {"cell_A": [[-3.237, 11.212, 0.0], [-8.092, -8.409, 0.0], [0.0, 0.0, 35.039]], "symbols": ["Mo", "S", "Se", "Mo", "S", "Se", "Mo", "S", "Se", "Mo", "S", "Se", "Mo", "S", "Se", "Mo", "S", "Se", "Mo", "S", "Se", "Mo", "S", "Se", "Mo", "S", "Se", "Mo", "S", "Se", "Mo", "S", "Se", "Mo", "S", "Se", "Mo", "S", "Se", "Bi", "Bi", "Bi", "Bi", "Bi", "Bi", "Bi", "Bi", "Bi", "Bi", "Bi", "Bi", "Bi", "Bi", "Bi", "Bi", "Bi", "Bi", "Bi", "Bi", "Bi", "Bi", "Bi", "Bi", "Bi", "Bi", "Bi", "Bi", "Bi", "Bi", "Bi", "Bi", "Bi", "Bi", "Bi", "Bi", "Bi", "Bi", "Bi", "Bi", "Bi", "Bi", "Bi", "Bi", "Bi", "Bi", "Bi", "Bi", "Bi", "Bi", "Bi", "Bi", "Bi", "Bi", "Bi", "Bi"], "positions_A": [[-16.477, -4.156, 26.355], [-16.466, -2.305, 24.811], [-16.488, -2.271, 28.02], [-18.098, -1.353, 26.304], [-18.1, 0.519, 24.775], [-18.104, 0.515, 27.991], [-19.721, 1.451, 26.304], [-19.706, 3.338, 24.805], [-19.736, 3.306, 28.016], [-14.86, -1.354, 26.327], [-14.867, 0.506, 24.781], [-14.861, 0.525, 27.997], [-16.484, 1.451, 26.308], [-16.499, 3.338, 24.817], [-16.477, 3.304, 28.025], [-18.104, 4.258, 26.359], [-18.093, 6.125, 24.863], [-18.106, 6.12, 28.067], [-13.246, 1.449, 26.295], [-13.257, 3.326, 24.78], [-13.238, 3.309, 27.997], [-14.867, 4.251, 26.331], [-14.891, 6.12, 24.826], [-14.845, 6.114, 28.034], [-16.484, 7.052, 26.373], [-16.487, 8.895, 24.823], [-16.476, 8.942, 28.032], [-10.01, 1.452, 26.315], [-9.985, 3.326, 24.803], [-10.025, 3.315, 28.015], [-11.627, 4.252, 26.304], [-11.63, 6.12, 24.778], [-11.623, 6.12, 27.993], [-13.248, 7.051, 26.313], [-13.253, 8.918, 24.783], [-13.243, 8.923, 27.996], [-14.865, 9.856, 26.312], [-14.858, 11.724, 24.776], [-14.87, 11.729, 27.994], [-0.02, -0.006, 21.54], [-2.496, 3.612, 21.523], [-4.38, -0.423, 21.536], [-6.273, -4.381, 21.519], [-5.087, 7.25, 21.536], [-6.963, 3.195, 21.497], [-8.798, -0.831, 21.529], [-6.706, 0.638, 19.876], [-9.284, 4.285, 19.865], [-2.998, 8.686, 19.86], [-4.841, 4.688, 19.902], [-8.554, -3.328, 19.812], [-2.32, 1.065, 19.867], [-4.167, -2.945, 19.854], [-9.016, 1.735, 17.259], [-8.323, -5.873, 17.259], [-2.081, -1.468, 17.259], [-7.167, 5.74, 17.259], [-2.774, 6.14, 17.259], [-4.624, 2.136, 17.259], [-6.473, -1.869, 17.259], [-4.393, -0.4, 15.604], [-6.936, 3.204, 15.604], [-8.785, -0.801, 15.604], [-2.543, 3.604, 15.604], [-6.242, -4.405, 15.604], [0.0, 0.0, 15.604], [-5.086, 7.208, 15.604], [-6.704, 0.667, 13.019], [-9.248, 4.271, 13.019], [-3.006, 8.676, 13.019], [-4.855, 4.672, 13.019], [-8.554, -3.337, 13.019], [-2.312, 1.068, 13.019], [-4.161, -2.936, 13.019], [-2.081, -1.468, 11.366], [-4.624, 2.136, 11.366], [-6.473, -1.869, 11.366], [-8.323, -5.873, 11.366], [-7.167, 5.74, 11.366], [-9.016, 1.735, 11.366], [-2.774, 6.14, 11.366], [-4.393, -0.4, 8.769], [-6.936, 3.204, 8.769], [-8.785, -0.801, 8.769], [-2.543, 3.604, 8.769], [-6.242, -4.405, 8.769], [0.0, 0.0, 8.769], [-5.086, 7.208, 8.769], [-3.006, 8.676, 7.113], [-2.312, 1.068, 7.113], [-4.161, -2.936, 7.113], [-9.248, 4.271, 7.113], [-4.855, 4.672, 7.113], [-6.704, 0.667, 7.113], [-8.554, -3.337, 7.113]]}}], "notes_on_the_results": {"notes": ["the sheet is polar, so its ionisation energy and affinity are those of the side that faces the contact; on the free sheet's far side the vacuum level differs from that side's by −0.74 eV, in r²SCAN", "in the slab's own method the sheet's conduction edge lies at −0.02 eV from the Fermi level, so with 0.1 eV of smearing electrons enter that band and hold the Fermi level there; the electron barrier uses HSE06's edge with its spin–orbit shift, which lies at +0.16 eV from that one"]}, "run_times": ["starting structure from the learned potential PET-MAD, 2 runs (81 to 95 atoms): 27 to 45 s each on 16 vCPUs (AMD EPYC, Intel Xeon).", "r²SCAN+rVV10 relaxation in our DFT code, 2 runs (81 to 95 atoms): 496 to 730 s each on 16 vCPUs (AMD EPYC).", "r²SCAN+rVV10 single point in our DFT code, 2 runs (81 to 95 atoms): 96 to 225 s each on 60 vCPUs (AMD EPYC, Intel Xeon).", "r²SCAN+rVV10 single points on the whole and its two parts in our DFT code, 2 runs (81 to 95 atoms): 288 to 445 s each on 16 vCPUs (AMD EPYC, Intel Xeon)."]}